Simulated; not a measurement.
{"formula": "CrGeSe3", "space_group": "R-3", "property": "band gap", "method": {"name": "HSE06, without phonons or spin–orbit coupling", "program": "dft", "known_error": "In our tests on 44 magnetic insulators of 3d metals, HSE06 missed the measured gap, mostly an edge of absorption, by 0.7 eV on average, and was usually too wide."}, "notes": ["The least direct gap is taken within one spin.", "HSE06's band edges were sought on its k-mesh, at points where the ground state's bands lie at or near their edges, and where its own levels pointed to a narrower gap. So a place that symmetry doesn't fix is usually taken from those bands, and is only rough.", "HSE06 can open a false gap in a magnetic chalcogenide, pnictide or intermetallic compound of V, Cr, Fe, Co or Ni that is really a metal, or make a real gap far too wide: in one of our tests three times the measured one.", "Coordinates of k are in the reciprocal axes of the conventional cell.", "The remaining notes are on the crystal's structure and ground state.", "r²SCAN+rVV10 can choose the wrong magnetic order, or give one to a crystal that really has none."], "values": {"band_gap_eV": 1.58, "gap_type": "indirect", "valence_top_at": "Γ", "conduction_bottom_at": "near k = (0.17, 0.23, 1.27)", "least_direct_gap_eV": 1.92, "least_direct_gap_at": "near k = (0.17, 0.18, 1.2)"}, "structure": {"cell": {"a": 6.327, "c": 19.471}, "sites": [["Cr", "6c", 0, 0, 0.1661], ["Ge", "6c", 0, 0, 0.4401], ["Se", "18f", 0.0022, 0.3693, 0.4169]], "relaxed_in": "r²SCAN+rVV10", "starting_structure": "a guess, made by putting other elements into another crystal's structure, and relaxing or resizing it with learned potentials"}, "ground_state": {"method": "r²SCAN+rVV10", "program": "dft", "energy_above_hull_meV_per_atom": 0, "band_gap_eV": 1.14, "magnetic_order": "ferromagnetic"}, "notes_on_the_results": {"notes": ["Both edges belong to the majority spin."]}, "run_times": {"this_property": ["HSE06 single point with band energies (10 atoms, 50 k-points, bands at 5 k-points, spin-polarised): 53 s on 16 vCPUs (AMD EPYC).", "PBEsol+U single point (10 atoms, 16 k-points, spin-polarised): 9 s on 4 vCPUs (AMD EPYC).", "HSE06 single point (10 atoms, 50 k-points, spin-polarised): 81 s on 16 vCPUs (AMD EPYC).", "Together these used 36 vCPU-minutes."]}}